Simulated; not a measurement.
{"step": "N2O* → N2* + O*", "face": "Mo(110)", "about": "Part of a network of reactions for the thermal atomic layer deposition of Mo on itself. The slab was cut from the crystal at rev-vdW-DF2's lattice (a = 3.149 Å), and is 6.7 Å thick, with its lowest 50% of atoms held. In rev-vdW-DF2's tests of this slab with Cl, CO and an adatom, a finer k-mesh than the energies' moved an energy of adsorption by up to 0.03 eV (1.5%), a wider cell (where the site was the same) by 0.02 eV (0.8%), and more held layers by 0.02 eV (0.9%), where the percentages are of those energies' mean size. ", "method": "Plane-wave PAW DFT in our DFT code. rev-vdW-DF2 made the structures and vibrations, from starts that learned potentials proposed, and r²SCAN+rVV10, optB88-vdW and RPBE are single points on those structures. optB88-vdW is close kin to rev-vdW-DF2, so their agreement shows little, and RPBE has no dispersion, so it binds large fragments too weakly. A star marks what is adsorbed. Each fragment is alone in its cell on a clean face, where a film that grows is crowded and rough. Energies are electronic, with no zero-point energy unless they say so. The slab is Mo64, with its lowest 32 atoms held, in a cell of 1.12 nm² by 22.5 Å, with a dipole correction. Its k-mesh is 2×2 shifted for structures and 3×3 for energies, which are extrapolated from a Gaussian smearing of 0.2 eV. Each energy had a search for lower electronic states. rev-vdW-DF2's also tested for a magnet, and the other methods have spin only where it found one. Wavenumbers are with the slab held still, so by the reduced mass the stretch of a bond to one of its atoms is too low, by up to about half where that atom is much the lighter. Reactants and products are each at their lowest found, and apart, from runs that aren't among those timed here. For a metal complex that any cycle doses, a whole silane, H2, O2, O3 and N2O, that is only among the forms in which it lands from the gas. Free molecules and solids were relaxed in rev-vdW-DF2 too, in cells and meshes of their own, and each method has one cutoff for them and the slab. Atoms count as bonded within 1.22 times the sum of their covalent radii plus 0.1 Å, and hollows of different stacking aren't told apart.", "search": "The learned potential PET-MAD began 18 scans and 40 guesses with the bonds half made, and refined the lowest. DFT tried 1 of the lowest paths, and a lower one may exist. Moves between sites and conformers are taken to be faster than the step. One calculator jumped between all these structures, which is the likely cause of any warning on its trajectory's energy.", "known_errors": ["Against 15 barriers of small molecules on Ru, Rh, Ir and NiAl, derived from measurements (three are those of functionals that match molecular beams, one of them RPBE), the mean absolute error was 0.41 eV (46% of the mean size) in rev-vdW-DF2, 0.50 (55%) in r²SCAN+rVV10, 0.35 (39%) in optB88-vdW and 0.16 (18%) in RPBE. On average rev-vdW-DF2 put the 7 from the gas 0.56 eV (77%) too low, the 5 splittings on the surface 0.29 eV (31%) too low and the 3 recombinations 0.28 eV (22%) too high. In rev-vdW-DF2, 29 differences between them of over 0.2 eV (0.87 on average) were 58% off, and 86% had the right sign. So rev-vdW-DF2 missed our pass mark (0.2 eV and 25%, with differences under 50% off and 85% right in sign). RPBE met it. Trends between faces are barely tested. No measured case had a halogen, a precursor or a large ligand, or was on Mo or a silicide.", "A random 162 steps were searched again on PET-MAD alone, about three times as hard and from another seed. In rev-vdW-DF2 its top was over 0.1 eV lower (about 14% of a typical barrier) in 24, and that much higher in 11. Only 10 of the lower ones were converged saddles that lead to the products, and those were at most 0.5 eV lower.", "As a test of the program alone, VASP made r²SCAN+rVV10 single points on the same structures for 1099 steps of smaller fragments without spin. Its barriers differed from our DFT code's by a mean 0.004 eV (0.6% of their mean size), and by at most 0.03."], "outcome": "On the lowest proposed path DFT found no saddle, and its start relaxed straight to the products. The top is no stationary point: DFT relaxed it with its reacting coordinates held where PET-MAD's path was highest, and with springs on any other bond within the adsorbate that was about to part.", "top_above_the_free_molecule_eV": {"rev-vdW-DF2": -2.99, "r²SCAN+rVV10": -3.25, "optB88-vdW": -3.01, "RPBE": -1.9, "range": "1.35 eV, 48% of their mean size (0.26 eV without RPBE)", "signs": "agree"}, "rates": {"about": "By transition-state theory, at kT/h over the highest in free energy of the top and the two sides, with no tunnelling, diffusion or count of equivalent paths. Where two fragments meet, a constant is per site, and is to be multiplied by both coverages. The adsorbate's atoms vibrate harmonically on a rigid slab, with imaginary modes and those under 50 cm⁻¹ raised to that, which understates the entropy of what is loosely bound.", "°C": [200, 300, 400], "backward": {"rev-vdW-DF2_zero_point_change_to_the_top_eV": 0.02, "rev-vdW-DF2_prefactor_over_the_top_at_300_°C_per_s": "3.2e+12", "log10_rate_constant_per_s": {"rev-vdW-DF2": [-21.2, -15.3, -11.2], "r²SCAN+rVV10": [-23.4, -17.2, -12.8], "optB88-vdW": [-21.2, -15.4, -11.2], "RPBE": [-20.1, -14.4, -10.4], "range": [3.3, 2.8, 2.4], "range_without_RPBE": [2.2, 1.9, 1.6]}}}, "in_rev-vdW-DF2": {"apart": {"N2*": "N to 3 Mo (×2)", "O*": "O to 3 Mo"}, "along_the_path": {"top": {"eV_against_the_top_on_the_structures_mesh": 0.0, "parting_N2–O3_Å": 1.45, "bonded": "N to 3 Mo; N to 1 Mo; O to 2 Mo"}, "after": {"eV_against_the_top_on_the_structures_mesh": -2.25, "parting_N2–O3_Å": 3.28, "bonded": "N to 3 Mo; N to 1 Mo; O to 3 Mo"}}, "at_the_top": {"bonds_to_the_slab_Å": {"N1–Mo(s)": [2.02, 2.1, 2.2], "N2–Mo(s)": [2.24], "O3–Mo(s)": [2.06, 2.28]}, "own_bonds_Å": {"N1–N2": 1.33, "N2–O3": 1.45}, "bader_charge_e": -1.64, "bader_charges_e": {"N1": -0.82, "N2": -0.08, "O3": -0.73}, "work_function_eV": {"clean": 4.84, "with_it": 5.09}, "d_band_centre_of_the_bonded_atoms_when_clean_eV": -0.21, "largest_move_of_a_slab_atom_Å": 0.18, "wavenumbers_cm-1": "184 243 316 353 416 443 642 716 1061", "structure_Å": "N1 0.00 0.00 1.30; N2 1.13 -0.21 1.97; O3 1.36 -1.62 1.72; Mo(s) 1.59 0.88 0.07; Mo(s) -0.24 -1.71 0.10; Mo(s) -1.25 0.99 0.07; Mo(s) 2.60 -1.78 0.09"}}, "notes": ["N2O* has no energy, as it relaxed to N2* + O*."], "doubts": ["Some of these results are doubtful; see the notes after them."], "notes_on_the_results": {"doubts": ["On PET-MAD the molecule broke as it landed in 25 of 112 tries, so it probably also has a faster way to split than this one."]}, "run_times": ["a search for a fragment's poses with the learned potential PET-MAD (67 atoms): 565 s on 16 vCPUs (AMD EPYC).", "a search for a step's saddles with the learned potential PET-MAD (67 atoms): 961 s on 16 vCPUs (AMD EPYC).", "rev-vdW-DF2 search for a saddle and its ends in our DFT code, with the learned potential PET-MAD choosing the steps (67 atoms): 494 s on 16 vCPUs (AMD EPYC).", "rev-vdW-DF2 relaxation of a slab in our DFT code (64 atoms): 29 s on 16 vCPUs (AMD EPYC).", "rev-vdW-DF2 single point on a slab in our DFT code, with a search for lower electronic states, 3 runs (64 to 67 atoms): 19 to 269 s each on 16 vCPUs (AMD EPYC).", "r²SCAN+rVV10 single point on a slab in our DFT code, with a search for lower electronic states, 2 runs (64 to 67 atoms): 123 to 151 s each on 16 vCPUs (AMD EPYC).", "optB88-vdW single point on a slab in our DFT code, with a search for lower electronic states, 2 runs (64 to 67 atoms): 37 to 51 s each on 16 vCPUs (AMD EPYC).", "RPBE single point on a slab in our DFT code, with a search for lower electronic states, 2 runs (64 to 67 atoms): 32 to 41 s each on 16 vCPUs (AMD EPYC).", "rev-vdW-DF2 force constants of an adsorbate by finite differences in our DFT code (67 atoms): 272 s on 16 vCPUs (AMD EPYC)."]}